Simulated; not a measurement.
{"formula": "AlPaGeO6", "space_group": "P-31c", "property": "relaxed structure and formation energy", "method": {"name": "r²SCAN", "program": "dft", "known_error": "On compounds of Pa to Cm in our tests, with or without rVV10, it missed over 50 measured formation enthalpies by 0.07 to 0.08 eV per atom and 147 volumes by 2.2% on average. Its competing phases and elements may have used any of our builds. Put on one zero, their energies agreed within 0.13 meV per atom in nine of ten, but about one magnetic run in fifty ended in another state."}, "notes": ["A learned potential took the relaxation's first steps, and DFT finished it. No distortion of lower symmetry was looked for, except any that an order of spins or orbitals brings, so the crystal may be unstable against one.", "The values with spin–orbit coupling rest on a further run, with no atom moved. All the others leave it out. With Pa to Cm we haven't tested the coupling's effect on the formation energy against measurement, and it can differ much between functionals and between programs.", "The hull is built from a list of measured and predicted phases of these elements, in the same method. Most of those were relaxed by a learned potential and then loosely by DFT, which in a few left the potential's cell as it was.", "In our tests the cohesive energies of Th to Cm missed by up to 1 eV per atom.", "Our list of phases has no other structure of this formula, so none was compared.", "Few compounds of Pa have been made, so a missing competing phase is likelier than usual.", "Protactinium has no stable isotope, so this crystal is radioactive.", "Where empty 5f levels set the gap, that in r²SCAN can be far narrower than a hybrid functional's, and we haven't tested it against measurement.", "With spin–orbit coupling a gap in r²SCAN is usually too narrow, so it needn't be nearer the real one than the gap without."], "structure": {"cell": {"a": 4.904, "c": 9.528}, "sites": [["Al", "2c", "1/3", "2/3", 0.25], ["Pa", "2b", 0, 0, 0], ["Ge", "2d", "2/3", "1/3", 0.25], ["O", "12i", 0.0016, 0.3588, 0.6401]], "relaxed_in": "r²SCAN", "before_relaxation": {"source": "a calculated one from the Alexandria database", "space_group": "P-31c", "cell": {"a": 4.956, "c": 9.589}, "sites": [["Al", "2c", "1/3", "2/3", 0.25], ["Pa", "2b", 0, 0, 0], ["Ge", "2d", "2/3", "1/3", 0.25], ["O", "12i", 0.0004, 0.3566, 0.6394]]}}, "values": {"formation_energy_eV_per_atom": -3.021, "energy_above_hull_meV_per_atom": 6, "cohesive_energy_eV_per_atom": 6.45, "band_gap_eV": 3.13, "gap_is_direct": false, "least_direct_gap_eV": 3.2, "density_g_per_cm3": 7.14, "volume_Å3_per_atom": 11.02, "magnetic_order": "none", "formation_energy_with_spin_orbit_eV_per_atom": -3.034, "band_gap_with_spin_orbit_eV": 2.98, "least_direct_gap_with_spin_orbit_eV": 3.01, "dimensions_of_bonding": 3, "is_polar": false, "nearest_neighbours_Å": {"Ge–O": 1.89, "Al–O": 1.9, "Pa–O": 2.2}, "neighbours": {"Al": "6 O at 1.90 Å [AlO₆ octahedron, angles 83 to 92°]", "Pa": "6 O at 2.20 Å [PaO₆ octahedron]", "Ge": "6 O at 1.89 Å [GeO₆ octahedron, angles 84 to 92°]", "O": "1 Ge at 1.89 Å, 1 Al at 1.90 Å (Ge–O–Al 97°) and 1 Pa at 2.20 Å"}, "shortest_distances_of_other_pairs_Å": {"Al–Ge": 2.83, "Al–Pa": 3.7, "Pa–Ge": 3.7}, "lowest_mixture_of_other_formulas": [{"formula": "Al2GeO5", "space_group": "P-1", "share_of_atoms": 0.444, "formation_energy_eV_per_atom": -2.762, "structure_is_by_analogy": true}, {"formula": "Pa2O5", "space_group": "R-3m", "share_of_atoms": 0.389, "formation_energy_eV_per_atom": -3.848, "structure_is_from": "our own calculations"}, {"formula": "GeO2", "space_group": "P4_2/mnm", "share_of_atoms": 0.167, "formation_energy_eV_per_atom": -1.818, "structure_is_from": "the Materials Project"}], "energy_above_that_mixture_meV_per_atom": 6}, "notes_on_the_results": {"notes": ["Through its 6 O, Al shares edges with 3 Ge, and corners with 6 Pa. Through its 6 O, Pa shares corners with 6 Al and 6 Ge. Through its 6 O, Ge shares edges with 3 Al, and corners with 6 Pa.", "The formation energy is relative to fcc Al, tetragonal Pa, diamond Ge and O₂ molecules.", "No moments survive from a start with parallel spins.", "The band gap is indirect, from a point near k = (0.27, 0, 0.01) to a point near k = (0.67, −0.33, 0.26). The least direct gap lies at a point near k = (0.29, 0, 0). Here k is in the reciprocal axes of the conventional cell."]}, "run_times": {"relaxation_and_ground_state": ["The learned potential PET-MAD, first guess at the structure, which DFT may not use (18 atoms): 9 s on 4 vCPUs (AMD EPYC).", "r²SCAN single point, 3 runs (18 atoms): from 6 s (32 k-points) to 12 s (256 k-points) on 4 vCPUs (AMD EPYC), summing to 29 s.", "r²SCAN relaxation (18 atoms, 75 k-points, 5 steps): 14 s on 4 vCPUs (AMD EPYC).", "r²SCAN single point with band energies (18 atoms, 75 k-points, bands at 56 k-points): 8 s on 16 vCPUs (AMD EPYC).", "r²SCAN single point with band energies, 2 runs (18 atoms, 75 k-points): 8 s (bands at 15 k-points) and 10 s (bands at 33 k-points) on 4 vCPUs (AMD EPYC).", "r²SCAN+SOC single point with band energies, 2 runs (18 atoms, 32 k-points): 8 s (with a search for the band edges over many further k-points) and 10 s (bands at 12 k-points) on 16 vCPUs (AMD EPYC).", "Together these used 12 vCPU-minutes."]}}